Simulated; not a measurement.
{"formula": "La2ScTaO7", "space_group": "Imma", "property": "dielectric response", "method": {"name": "r²SCAN perturbation theory, at 0 K", "program": "dft", "known_error": "In our tests against measurements, in r²SCAN, electronic permittivities under 5, in transition metals' compounds, were typically 10% off (4 crystals), and static ones from 20 to 40 were 16% off (20, mostly measured at room temperature)."}, "notes": ["The indices and the reflectance, at normal incidence, hold well below the gap and above the vibrations, and the polarisability is by Clausius and Mossotti's relation. A single permittivity is a mean over directions, and the single index and the reflectance follow from the mean electronic permittivity. The principal indices are listed lowest first, and the birefringence is their spread.", "Tensors have x along a and y in the plane of a and b, and a Born tensor is that of the atom at its site's listed position, with a row for each direction of the field. An element's sites are numbered in the structure's order.", "The listed frequencies are harmonic, at Γ and transverse, with each degenerate set given once. Stability away from Γ wasn't calculated.", "The values leave out spin–orbit coupling.", "The remaining notes are on the crystal's structure and ground state.", "In a wide-gap oxide of Ti, V, Nb, Ta, Mo or W, the gap in r²SCAN is typically 0 to 15% below the measured edge of absorption, by our tests."], "caution": "Some of these results are doubtful; see the notes after them.", "values": {"static_permittivity": 36.3, "electronic_permittivity": 4.53, "ionic_permittivity": 31.7, "refractive_index": 2.13, "principal_refractive_indices": [2.11, 2.127, 2.147], "birefringence": 0.037, "reflectance_below_the_gap": 0.13, "electronic_polarisability_Å3_per_formula_unit": 19.6, "static_permittivity_tensor": [[38.0, 0, 0], [0, 38.6, 0], [0, 0, 32.1]], "electronic_permittivity_tensor": [[4.61, 0, 0], [0, 4.45, 0], [0, 0, 4.52]], "born_charges_e": [{"site": "La1", "mean": 4.11, "tensor": [[4.03, 0, 0], [0, 4.44, 0.1], [0, 0.13, 3.84]]}, {"site": "La2", "mean": 4.18, "tensor": [[4.35, 0, 0.3], [0, 3.79, 0], [0.36, 0, 4.4]]}, {"site": "Sc", "mean": 4.23, "tensor": [[4.03, 0, -0.04], [0, 4.21, 0], [-0.48, 0, 4.43]]}, {"site": "Ta", "mean": 6.96, "tensor": [[7.38, 0, 0], [0, 6.82, -1.0], [0, -0.24, 6.7]]}, {"site": "O1", "mean": -2.83, "tensor": [[-3.05, 0, 0], [0, -2.62, 0], [0, 0, -2.83]]}, {"site": "O2", "mean": -2.86, "tensor": [[-1.61, 0, 0], [0, -4.9, 0], [0, 0, -2.06]]}, {"site": "O3", "mean": -2.75, "tensor": [[-3.22, 0, 0], [0, -2.34, 0], [0, 0, -2.7]]}, {"site": "O4", "mean": -2.76, "tensor": [[-2.98, -0.17, -1.07], [-0.25, -2.35, -0.34], [-1.07, -0.34, -2.95]]}], "infrared_active_frequencies_cm-1": [39, 48, 70, 84, 97, 98, 103, 121, 134, 144, 150, 165, 188, 208, 209, 229, 236, 263, 268, 274, 281, 287, 312, 329, 331, 349, 365, 371, 380, 383, 445, 501, 528, 529, 601], "permittivity_that_each_adds": [0.33, 0.23, 0.97, 0.01, 3.12, 1.82, 1.4, 4.22, 1.56, 0.25, 0.51, 0.01, 3.64, 2.01, 1.98, 0.55, 0.02, 0.64, 0.32, 0.32, 0.16, 1.23, 1.92, 1.98, 1.43, 0.14, 0.03, 0.02, 0.12, 0.03, 0.12, 0.25, 0.21, 0.1, 0.08], "other_optical_frequencies_cm-1": [50, 83, 139, 150, 221, 229, 249, 271, 279, 280, 319, 325, 330, 366, 393, 407, 413, 480, 484, 503, 526, 547, 565, 569, 606, 694, 769, 836], "highest_polar_longitudinal_frequency_cm-1": 688}, "structure": {"cell": {"a": 7.511, "b": 7.59, "c": 10.667}, "sites": [["La", "4a", 0, 0, 0], ["La", "4c", 0.25, 0.25, 0.25], ["Sc", "4d", 0.25, 0.25, 0.75], ["Ta", "4b", 0, 0, 0.5], ["O", "4e", 0, 0.25, 0.1281], ["O", "4e", 0, 0.25, 0.4371], ["O", "4e", 0, 0.25, 0.8415], ["O", "16j", 0.1931, 0.0375, 0.624]], "relaxed_in": "r²SCAN", "starting_structure": "a guess, made by putting other elements into another crystal's structure, and relaxing or resizing it with learned potentials"}, "ground_state": {"method": "r²SCAN", "program": "dft", "energy_above_hull_meV_per_atom": 0, "magnetic_order": "none"}, "notes_on_the_results": {"notes": ["The k-mesh may be coarse for the vibrations. It wasn't refined further, since a small error in their forces would change the static permittivity by under 4%.", "Of the 31.7 that the ions add to the mean permittivity, 4.22 comes from the vibration at 121 cm⁻¹ (kinetic energy 70% La and 20% O), 3.64 from that at 188 cm⁻¹ (59% O, 24% Ta and 11% La) and 3.12 from that at 97 cm⁻¹ (61% Ta, 18% La, 11% Sc and 10% O). The lowest vibration that adds 0.1 or more is at 39 cm⁻¹ (99% La), and adds 0.33. The polar vibrations' mean frequency, weighted by what each adds and taken over inverse squares, is 130 cm⁻¹.", "The lowest optical vibration's kinetic energy is 99% La, and the highest one's 100% O.", "The structure's symmetry forbids piezoelectricity."]}, "run_times": {"this_property": ["r²SCAN DFPT Γ-point phonons, permittivity and Born charges with their ground state (22 atoms, 3×3×3 k-mesh, further k-points of its own for the field's response): 99 s on 16 vCPUs (Intel Xeon)."]}}